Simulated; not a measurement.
{"formula": "YbCuAs2", "space_group": "P4/nmm", "property": "orbital make-up of the electronic states", "method": {"name": "r²SCAN, with Löwdin's projections of the states", "program": "our DFT code", "known_error": "In our tests on 61 crystals, our DFT code and VASP agreed within 0.05 eV on a centre and 1 point on a share nine times in ten, but another choice of orbitals often changes a share by 10 to 60% of itself, and typically moves a centre by 0.1 eV, or by 0.3 for an early metal's d and 0.7 for a metal's p."}, "notes": ["Our DFT code projects the states on free atoms' orbitals, made orthogonal by Löwdin's method, and our own script averages over energy, so counts and shares are approximate.", "A shell's centre is the mean energy of the middle 80% of its filled states, over all its element's atoms, and its marks are the means around their 10% and 90% points. Its count includes its share of the bonds, so a formally empty shell has one too.", "Energies are from the Fermi level, and states are counted down to −12 eV, or −17 for Yb 5d, As 4s and As 4p. A shell may have gaps between its marks, so its centre is a mean and needn't be a level. Weight in a distant band can pull a mark far out, and the centre too.", "Densities of states are of both spins, and are converged to about 5%, except beside narrow peaks and in dips. Those at the Fermi level are averaged over about 0.1 eV, so beside a steep edge they take in its tail.", "The rest of the states lies in shells that aren't named, such as most elements' outer s, or in no orbital, as between the atoms. Most metals' empty p shells aren't projected on, so their neighbours' counts and shares take in part of that weight.", "The d shell of Yb is wide enough to take in part of the neighbours' states, so its weight in the filled states and at the Fermi level can be too high.", "These states are calculated without spin–orbit coupling, which would split Yb 4f.", "The remaining notes are on the crystal's structure and ground state.", "r²SCAN binds trivalent Yb too weakly, by about 0.6 eV for each Yb atom beyond its usual error, and divalent YbCl₂ by 0.4, in our tests against measurement. It also puts Yb's filled 4f levels too high, which narrows the gap of a compound of divalent Yb or closes it."], "caution": "The crystal's structure or ground state is in some doubt; see the notes after the results.", "values": {"filled_shells": {"Yb 5d": {"electrons_per_atom": 2.1, "centre_eV": null, "lower_mark_eV": null, "upper_mark_eV": -0.6}, "Yb 4f": {"electrons_per_atom": 13.6, "centre_eV": -0.46, "lower_mark_eV": -0.7, "upper_mark_eV": -0.2}, "Cu 3d": {"electrons_per_atom": 9.7, "centre_eV": -3.15, "lower_mark_eV": -4.4, "upper_mark_eV": -1.7}, "As 4s": {"electrons_per_atom": 1.5, "centre_eV": -10.88, "lower_mark_eV": -12.6, "upper_mark_eV": -5.6}, "As 4p": {"electrons_per_atom": 3.6, "centre_eV": -3.1, "lower_mark_eV": -5.9, "upper_mark_eV": -0.7}}, "states_at_the_fermi_level_per_eV_per_atom": 0.79, "mean_states_per_eV_per_atom_in_ranges_from_the_fermi_level": {"−1.5 to 0 eV": 2.78, "−0.3 to 0 eV": 2.32, "0 to 0.3 eV": 0.54, "0 to 1.5 eV": 0.25}, "shares_at_the_fermi_level_percent": {"Yb 4f": 52, "As 4p": 29, "Yb 5d": 9, "Cu 3d": 7, "As 4s": 2, "the rest": 2}, "states_at_the_fermi_level_per_eV_per_atom_of_its_element": {"Yb 5d": 0.28, "Yb 4f": 1.63, "Cu 3d": 0.21, "As 4s": 0.027, "As 4p": 0.45}}, "structure": {"origin_choice": 2, "cell": {"a": 3.899, "c": 9.726}, "sites": [["Yb", "2c", 0.25, 0.25, 0.2631], ["Cu", "2a", 0.75, 0.25, 0], ["As", "2b", 0.75, 0.25, 0.5], ["As", "2c", 0.25, 0.25, 0.846]], "relaxed_in": "r²SCAN", "starting_structure": "a calculated one from the Materials Project"}, "ground_state": {"method": "r²SCAN", "program": "our DFT code", "energy_above_hull_meV_per_atom": 0, "magnetic_order": "antiferromagnetic", "kind_of_order_is_decided_in_this_method": false}, "notes_on_the_results": {"notes": ["Part of Yb 5d lies far down, among the s bands, which pull its lower mark down to −11.6 eV, and can pull its centre too, which comes out at −4.51 eV, so neither is given as a value.", "Within 1.5 eV of the Fermi level the density of states, per eV and atom and averaged over about 0.1 eV, is highest (9.54) at −0.50 eV. It stays above half of that from −0.62 to −0.28 eV. Within 1.5 eV of the Fermi level it is lowest (0.086) at +1.35 eV.", "The remaining notes are on the crystal's structure and ground state.", "The magnetic order is undecided, since the lowest states are too close to rank with confidence. Only some starts reach its moments, and DFT often gives such a metal moments that the real one lacks, so this one's may not be real.", "Spin–orbit coupling takes the ground state's density of states at the Fermi level from 0.79 to 1.12 per eV per atom. So large a change may come from a sharp peak, and is then unreliable.", "Spin–orbit coupling takes the ground state's largest spin moment from 0.21 to 0.13 μB."]}, "run_times": {"this_property": ["Our DFT code, r²SCAN single point with density of states (16 atoms, 243 k-points, 1,156-point k-mesh for the density of states, spin-polarised): 76 s on 16 vCPUs (AMD EPYC)."]}}